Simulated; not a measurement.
{"formula": "PtCu5Au2", "space_group": "I4/mmm", "property": "Bader charges", "method": {"name": "r²SCAN, with Bader's analysis of the density", "program": "our DFT code", "known_error": "In our tests on over 100 crystals, our DFT code's and VASP's mean charges of an element differed by 0.01 e in the median, and by about 0.3 e at most, in perchlorates, where our DFT code's match a calculation with all the electrons."}, "notes": ["Sites are numbered by element in the order of the structure's list, and are given only where an element's atoms differ by 0.05 e or more.", "A Bader charge is not an oxidation state: in a salt it's usually smaller, and in an alloy it also counts how the atoms share the space.", "Our own script averages the atoms' charges, and gives any maximum of the density on a bond between two like atoms of a non-metal or metalloid to those atoms.", "Electrons between the atoms, as in an electride, count as an atom's unless the density has a maximum there.", "The values leave out spin–orbit coupling."], "structure": {"cell": {"a": 3.873, "c": 14.458}, "sites": [["Pt", "2a", 0, 0, 0], ["Cu", "2b", 0, 0, 0.5], ["Cu", "8g", 0, 0.5, 0.1179], ["Au", "4e", 0, 0, 0.2493]], "relaxed_in": "r²SCAN", "starting_structure": "a calculated one from the Alexandria database"}, "values": {"mean_charges_e": {"Pt": -0.71, "Cu": 0.27, "Au": -0.31}, "charges_of_unlike_sites_e": {"Cu1": 0.2, "Cu2": 0.28}, "mean_basin_volumes_Å3": {"Pt": 18.2, "Cu": 11.1, "Au": 17.4}}, "ground_state": {"method": "r²SCAN", "program": "our DFT code", "energy_above_hull_meV_per_atom": 18, "magnetic_order": "none"}, "run_times": {"this_property": ["Our DFT code, r²SCAN single point with Bader charges (8 atoms, 800 k-points): 22 s on 4 vCPUs (AMD EPYC)."]}}